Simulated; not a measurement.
{"formula": "CaLa2Rh4Sb3", "space_group": "P-4m2", "property": "orbital make-up of the electronic states", "method": {"name": "r²SCAN, with Löwdin's projections of the states", "program": "our DFT code", "known_error": "In our tests on 61 crystals, our DFT code and VASP agreed within 0.05 eV on a centre and 1 point on a share nine times in ten, but another choice of orbitals often changes a share by 10 to 60% of itself, and typically moves a centre by 0.1 eV, or by 0.3 for an early metal's d and 0.7 for a metal's p."}, "notes": ["Our DFT code projects the states on free atoms' orbitals, made orthogonal by Löwdin's method, and our own script averages over energy, so counts and shares are approximate.", "A shell's centre is the mean energy of the middle 80% of its filled states, over all its element's atoms, and its marks are the means around their 10% and 90% points. Its count includes its share of the bonds, so a formally empty shell has one too.", "Energies are from the Fermi level, and states are counted down to −12 eV, or −17 for La 5d, Sb 5s and Sb 5p. A shell may have gaps between its marks, so its centre is a mean and needn't be a level. Weight in a distant band can pull a mark far out, and the centre too.", "Densities of states are of both spins, and are converged to about 5%, except beside narrow peaks and in dips. Those at the Fermi level are averaged over about 0.1 eV, so beside a steep edge they take in its tail.", "The rest of the states lies in shells that aren't named, such as most elements' outer s, or in no orbital, as between the atoms. Most metals' empty p shells aren't projected on, so their neighbours' counts and shares take in part of that weight.", "The empty d shell of Ca is projected on for the shares, and not for the counts.", "The d shells of Ca and La are wide enough to take in part of the neighbours' states, so their weight in the filled states and at the Fermi level can be too high.", "The f shell of La is empty in the free atom, so its count is mixed in from other states, and its weight in the filled states and at the Fermi level depends much on the projection.", "These states are calculated without spin–orbit coupling, which would split Sb 5p."], "caution": "The crystal's structure or ground state is in some doubt; see the notes after the results.", "values": {"filled_shells": {"La 5d": {"electrons_per_atom": 2.1, "centre_eV": -2.43, "lower_mark_eV": null, "upper_mark_eV": -0.4}, "La 4f": {"electrons_per_atom": 0.2, "centre_eV": -1.75, "lower_mark_eV": -4.3, "upper_mark_eV": -0.2}, "Rh 4d": {"electrons_per_atom": 8.6, "centre_eV": -2.45, "lower_mark_eV": -4.3, "upper_mark_eV": -1.2}, "Sb 5s": {"electrons_per_atom": 1.5, "centre_eV": -10.16, "lower_mark_eV": -10.7, "upper_mark_eV": -6.9}, "Sb 5p": {"electrons_per_atom": 3.5, "centre_eV": -3.65, "lower_mark_eV": -5.2, "upper_mark_eV": -0.8}}, "states_at_the_fermi_level_per_eV_per_atom": 0.51, "mean_states_per_eV_per_atom_in_ranges_from_the_fermi_level": {"−1.5 to 0 eV": 0.6, "−0.3 to 0 eV": 0.52, "0 to 0.3 eV": 0.61, "0 to 1.5 eV": 0.56}, "shares_at_the_fermi_level_percent": {"Rh 4d": 41, "La 5d": 21, "Sb 5p": 20, "Ca 3d": 4, "La 4f": 3, "Sb 5s": 2, "the rest": 9}, "states_at_the_fermi_level_per_eV_per_atom_of_its_element": {"Ca 3d": 0.19, "La 5d": 0.54, "La 4f": 0.081, "Rh 4d": 0.53, "Sb 5s": 0.026, "Sb 5p": 0.33}}, "structure": {"cell": {"a": 4.43, "c": 11.274}, "sites": [["Ca", "1a", 0, 0, 0], ["La", "2g", 0, 0.5, 0.2628], ["Rh", "1c", 0.5, 0.5, 0.5], ["Rh", "1d", 0, 0, 0.5], ["Rh", "2g", 0, 0.5, 0.8534], ["Sb", "1b", 0.5, 0.5, 0], ["Sb", "2g", 0, 0.5, 0.6269]], "relaxed_in": "r²SCAN", "starting_structure": "a calculated one from the Alexandria database"}, "ground_state": {"method": "r²SCAN", "program": "our DFT code", "energy_above_hull_meV_per_atom": 38, "magnetic_order": "ferromagnetic", "kind_of_order_is_decided_in_this_method": false}, "notes_on_the_results": {"notes": ["Part of La 5d lies far down, among the s bands, which pull its lower mark down to −6.8 eV, so that isn't given as a value.", "Within 1.5 eV of the Fermi level the density of states, per eV and atom and averaged over about 0.1 eV, is highest (0.91) at +0.35 eV. Within 1.5 eV of the Fermi level it is lowest (0.33) at +0.70 eV.", "The remaining notes are on the crystal's structure and ground state.", "The magnetic order is undecided, since the lowest states are too close to rank with confidence. DFT often gives a metal weak moments that the real one lacks, so this one's may not be real."]}, "run_times": {"this_property": ["Our DFT code, r²SCAN single point with density of states, 2 runs (10 atoms, 256 k-points, 1,350-point k-mesh for the density of states, spin-polarised): 91 to 96 s each on 16 vCPUs (AMD EPYC).", "Of these, the runs added for the analysis of the shells (methods run: r²SCAN) used 26 vCPU-minutes.", "Of these, the runs added for the analysis of the Fermi level (methods run: r²SCAN) used 24 vCPU-minutes.", "A calculation may also rest on runs that weren't added for it."]}}